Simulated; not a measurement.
{"formula": "CsLi2(SH)3", "space_group": "P2_1/m", "property": "band gap under pressure", "method": {"name": "r²SCAN, from cells of slightly less and more volume with the shape and atoms relaxed, at 0 K", "program": "dft", "known_error": "In our tests of r²SCAN on nine mostly stiff crystals without moments, the gap's dE/d ln V was on average 1.0 eV from the measured one and its dE/dP 7 meV per GPa, though a soft crystal's error per GPa can be many times that."}, "notes": ["The remaining notes are on the crystal's structure and ground state.", "The gap in r²SCAN is typically 20 to 30% too narrow, by our tests."], "caution": "Some of these results are doubtful; see the notes after them.", "values": {"gap_slope_with_pressure_meV_per_GPa": 0.4, "gap_slope_with_log_volume_eV": -0.01, "least_direct_gap_slope_with_log_volume_eV": -0.07, "hydrostatic_bulk_modulus_GPa": 13.4}, "structure": {"cell": {"a": 7.433, "b": 6.193, "c": 7.841, "beta": 102.04}, "sites": [["Cs", "2e", 0.1601, 0.25, 0.2907], ["Li", "4f", 0.3563, -0.0006, 0.8187], ["H", "2e", 0.5897, 0.25, 0.5364], ["H", "2e", 0.7808, 0.25, 0.8855], ["H", "2e", 1.0001, 0.25, 0.6659], ["S", "2e", 0.1074, 0.25, 0.8277], ["S", "2e", 0.6124, 0.25, 0.9256], ["S", "2e", 0.7031, 0.25, 0.4237]], "relaxed_in": "r²SCAN", "starting_structure": "a guess, made by putting other elements into another crystal's structure, and relaxing or resizing it with learned potentials"}, "ground_state": {"method": "r²SCAN", "program": "dft", "energy_above_hull_meV_per_atom": 0, "band_gap_eV": 4.18, "magnetic_order": "none"}, "notes_on_the_results": {"notes": ["With 2% less and more volume (steps of 0.02 in ln V), and the shape and atoms relaxed, the pressure changes by +0.29 and −0.25 GPa, which is a bulk modulus of 13.4 GPa. Each 1% of volume changes a by 0.46%, b by 0.13% and c by 0.45%, and the angles too.", "The r²SCAN gap changes by +1 meV when squeezed and by 0 meV when stretched, so dE/d ln V is −0.01 eV and dE/dP is 0.4 meV per GPa.", "The least direct gap changes by +1 meV when squeezed and by −1 meV when stretched, so its dE/d ln V is −0.07 eV and its dE/dP is 5.2 meV per GPa.", "A slope of under 1 eV in the volume is within the method's error, so even its sign is unsure."]}, "run_times": {"this_property": ["r²SCAN relaxation in a fixed cell, 9 runs (18 atoms, 120 k-points): from 10 s (1 step) to 25 s (5 steps) on 16 vCPUs, summing to 2.3 min.", "r²SCAN single point with band energies, 3 runs (18 atoms, 24 k-points, bands at 59 k-points): 5 to 13 s each on 16 vCPUs, summing to 30 s.", "Together these used 45 vCPU-minutes."]}}